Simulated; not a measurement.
{"formula": "Ag5In2", "space_group": "C2/c", "property": "plasma frequency and Fermi velocity", "method": {"name": "r²SCAN", "program": "The DFT code and BoltzTraP2 26.3.1", "known_error": "In our tests on 28 metals, its plasma frequencies missed the measured ones by 13% in the median and were mostly too high, most of all in the magnets Fe and FeSn, at 1.7 and 2.6 times the measured."}, "notes": ["BoltzTraP2 interpolated the bands from 4681 irreducible k-points. The sums over the Fermi surface are at 300 K, without spin–orbit coupling. The plasma frequency is Drude's, unscreened. All electrons are taken to have one mean free path λ, which isn't calculated. Correlations that make electrons heavier are left out."], "structure": {"cell": {"a": 17.701, "b": 5.118, "c": 5.822, "beta": 91.45}, "sites": [["Ag", "4e", 0, 0.093, 0.25], ["Ag", "8f", 0.1452, 0.089, 0.528], ["Ag", "8f", 0.2184, 0.4183, 0.182], ["In", "8f", 0.0785, 0.3964, 0.8942]], "relaxed_in": "r²SCAN", "starting_structure": "a calculated one from the Alexandria database"}, "values": {"plasma_frequency_eV": 6.38, "rms_fermi_velocity_1e5_m_per_s": 10.2, "resistivity_times_mean_free_path_1e-16_ohm_m2": 13.1, "lowest_plasma_frequency_eV": 6.04, "highest_plasma_frequency_eV": 6.83, "resistivity_times_mean_free_path_along_best_axis_1e-16_ohm_m2": 12.2, "resistivity_times_mean_free_path_along_worst_axis_1e-16_ohm_m2": 13.7}, "ground_state": {"method": "r²SCAN", "program": "dft", "energy_above_hull_meV_per_atom": 36, "magnetic_order": "none"}, "notes_on_the_results": {"notes": ["The plasma frequency is 6.83 eV at 9° from a, 6.24 at 9° from the normal to the ab plane and 6.04 along b, with a root mean square of 6.38. On their own k-mesh, these sums have 0.28 states per eV and atom at the Fermi level.", "The resistivity times λ is 12.2 × 10⁻¹⁶ Ω m² at 2° from a, 13.5 at 2° from the normal to the ab plane and 13.7 along b, with a harmonic mean of 13.1.", "The remaining notes are on the crystal's structure and ground state.", "Another structure of this formula, one from Alexandria in space group Cccm, lies 13 meV per atom below the crystal."]}, "run_times": {"this_property": ["r²SCAN single point with band energies, 17 runs (14 atoms, 192 k-points): from 16 s (bands at 80 k-points) to 99 s (bands at 581 k-points) on 16 vCPUs (Intel Xeon), summing to 19 min.", "BoltzTraP2, band interpolation and Boltzmann transport, 4 runs (14 atoms, 6 bands): from 10 s (80 irreducible k-points) to 22 s (1,652 irreducible k-points) on 4 vCPUs (Intel Xeon), summing to 55 s.", "BoltzTraP2, band interpolation and Boltzmann transport (14 atoms, 6 bands, 4,681 irreducible k-points): 47 s on 32 vCPUs (AMD EPYC).", "Together these used 5.5 vCPU-hours."]}}